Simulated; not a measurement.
{"formula": "RhGaGe", "space_group": "Ima2", "property": "orbital make-up of the electronic states", "method": {"name": "r²SCAN, with Löwdin's projections of the states", "program": "our DFT code", "known_error": "In our tests on 61 crystals, our DFT code and VASP agreed within 0.05 eV on a centre and 1 point on a share nine times in ten, but another choice of orbitals often changes a share by 10 to 60% of itself, and typically moves a centre by 0.1 eV, or by 0.3 for an early metal's d and 0.7 for a metal's p."}, "notes": ["Our DFT code projects the states on free atoms' orbitals, made orthogonal by Löwdin's method, and our own script averages over energy, so counts and shares are approximate.", "A shell's centre is the mean energy of the middle 80% of its filled states, over all its element's atoms, and its marks are the means around their 10% and 90% points. Its count includes its share of the bonds, so a formally empty shell has one too.", "Energies are from the Fermi level, and states are counted down to −12 eV, or −17 for Ga 4s, Ga 4p, Ge 4s and Ge 4p. A shell may have gaps between its marks, so its centre is a mean and needn't be a level. Weight in a distant band can pull a mark far out, and the centre too.", "Densities of states are of both spins, and are converged to about 5%, except beside narrow peaks and in dips. Those at the Fermi level are averaged over about 0.1 eV, so beside a steep edge they take in its tail.", "The rest of the states lies in shells that aren't named, such as most elements' outer s, or in no orbital, as between the atoms. Most metals' empty p shells aren't projected on, so their neighbours' counts and shares take in part of that weight."], "values": {"filled_shells": {"Rh 4d": {"electrons_per_atom": 8.4, "centre_eV": -3.0, "lower_mark_eV": -5.5, "upper_mark_eV": -1.1}, "Ga 4s": {"electrons_per_atom": 1.2, "centre_eV": -6.26, "lower_mark_eV": -9.7, "upper_mark_eV": -1.8}, "Ga 4p": {"electrons_per_atom": 1.9, "centre_eV": -4.22, "lower_mark_eV": -10.0, "upper_mark_eV": -0.8}, "Ge 4s": {"electrons_per_atom": 1.4, "centre_eV": -8.37, "lower_mark_eV": -11.1, "upper_mark_eV": -2.4}, "Ge 4p": {"electrons_per_atom": 2.5, "centre_eV": -3.82, "lower_mark_eV": -8.2, "upper_mark_eV": -0.7}}, "states_at_the_fermi_level_per_eV_per_atom": 0.41, "mean_states_per_eV_per_atom_in_ranges_from_the_fermi_level": {"−1.5 to 0 eV": 0.55, "−0.3 to 0 eV": 0.42, "0 to 0.3 eV": 0.39, "0 to 1.5 eV": 0.33}, "shares_at_the_fermi_level_percent": {"Rh 4d": 33, "Ge 4p": 31, "Ga 4p": 21, "Ga 4s": 6, "Ge 4s": 5, "the rest": 4}, "states_at_the_fermi_level_per_eV_per_atom_of_its_element": {"Rh 4d": 0.4, "Ga 4s": 0.073, "Ga 4p": 0.26, "Ge 4s": 0.06, "Ge 4p": 0.38}}, "structure": {"cell": {"a": 5.453, "b": 5.849, "c": 5.887}, "sites": [["Rh", "4a", 0, 0, 0], ["Ga", "4b", 0.25, 0.1536, 0.3447], ["Ge", "4b", 0.25, 0.66, 0.159]], "relaxed_in": "r²SCAN", "starting_structure": "a calculated one from the Alexandria database"}, "ground_state": {"method": "r²SCAN", "program": "our DFT code", "energy_above_hull_meV_per_atom": 132, "magnetic_order": "none"}, "notes_on_the_results": {"notes": ["Within 1.5 eV of the Fermi level the density of states, per eV and atom and averaged over about 0.1 eV, is highest (0.99) at the lower end of that range. Within 1.5 eV of the Fermi level it is lowest (0.27) at +1.30 eV."]}, "run_times": {"this_property": ["Our DFT code, r²SCAN single point with density of states (6 atoms, 9×9×9 k-mesh, 17×17×17 k-mesh for the density of states): 43 s on 16 vCPUs (AMD EPYC)."]}}